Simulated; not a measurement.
{"formula": "CsCdP3O9", "space_group": "Pnma", "property": "point defect", "of": {"defect": "In on Cd's site"}, "method": {"name": "r²SCAN supercell at one k-point, searched from several starting structures in PBEsol, corrected for its size, and set against HSE06's band edges", "program": "VASP 6.6.1, with our DFT code for the band edges and the permittivity, and pydefect 0.10.1 for the correction"}, "notes": ["Charges from +1 to −1 were calculated, in a supercell of 112 atoms whose images lie 12.2 Å apart. There, at one mean-value k-point, away from Γ, VASP relaxed eleven defect structures with PBEsol, and then, with r²SCAN, the best at each charge that the defect held. A relaxation stops, often at its first step in the second functional, once it is predicted to gain under 4 meV more in the first or 8 meV in the second, and that gain is counted. One that runs out of steps may have up to 50 meV left. The size correction (after Kumagai and Oba) uses a static permittivity of 5.2 to 6.8 by axis.", "The remaining notes are on the crystal's structure and ground state.", "The gap in r²SCAN is typically 20 to 30% too narrow, by our tests."], "caution": "Some of these results are doubtful; see the notes after them.", "values": {"host_band_gap_eV": 6.42, "stable_charges": [1, -1], "transition_levels": [{"charges": "+1/-1", "above_valence_band_eV": 5.0, "below_conduction_band_eV": 1.42}], "formation_energy_with_fermi_level_at_valence_band_top_eV": {"+1": -3.41, "0": 1.76, "-1": 6.59}, "formation_energy_with_fermi_level_in_mid_gap_eV": -0.2, "growth_for_these_energies": {"favours_the_defect": "most", "chemical_potentials_from_elements_at_0_K_eV": {"In": -1.66, "Cd": -1.22}, "in_equilibrium_with": ["elemental P", "solid CsPO₃ from the Materials Project", "solid InP₃O₉ from the Materials Project", "solid CsInP₂O₇ from the Materials Project"]}, "capture_of_a_carrier": {"charge_before": -1, "captures": "hole", "zero_phonon_line_eV": 4.84, "relaxation_energy_eV": 1.84, "mean_phonon_energy_meV": 54, "huang_rhys_factor": null, "classical_barrier_to_nonradiative_capture_eV": 1.22, "emission_peak_if_radiative_eV": 3.0, "emission_width_at_300_K_eV": 0.84}}, "structure": {"cell": {"a": 9.622, "b": 7.533, "c": 12.69}, "sites": [["Cs", "4c", 0.1141, 0.25, 0.0838], ["Cd", "4c", 0.4857, 0.25, 0.7212], ["P", "4c", 0.2042, 0.25, 0.5412], ["P", "8d", 0.2479, 0.0517, 0.3506], ["O", "4c", 0.0966, 0.25, 0.6237], ["O", "4c", 0.293, 0.25, 0.3159], ["O", "4c", 0.3553, 0.25, 0.5681], ["O", "8d", 0.121, 0.049, 0.8679], ["O", "8d", 0.1431, 0.5143, 0.2744], ["O", "8d", 0.1735, 0.0852, 0.4624]], "relaxed_in": "r²SCAN", "starting_structure": "a measured one from the Crystallography Open Database"}, "ground_state": {"method": "r²SCAN", "program": "our DFT code", "energy_above_hull_meV_per_atom": 0, "magnetic_order": "none"}, "notes_on_the_results": {"notes": ["Aligned by the mean electrostatic potential, HSE06's valence-band top lies 0.84 eV below r²SCAN's, and its conduction-band bottom 0.32 eV above r²SCAN's, whose gap is 5.26 eV with the supercell's settings. Unless it is said below, a deep level stays put while those edges move, so its depth changes by that edge's shift.", "The level (+1/−1) takes more than one electron at once (negative U), and there the charge 0 lies 0.17 eV higher.", "At a charge of +1, it has 6 O at 2.14 to 2.17 Å, where Cd had 6 O at 2.24 to 2.31 Å. At a charge of −1, it has 6 O at 2.54 to 2.70 Å, where Cd had 6 O at 2.24 to 2.31 Å, and lies 0.3 Å off the site, and one O atom has moved 0.9 Å off its site.", "At a charge of −1 the defect can capture a hole from the valence-band top, which frees 4.84 eV. The atoms then move, by 9.6 amu^½ Å in mass-weighted distance, and give 1.84 eV to phonons, so the emission peaks at 3.00 eV. Of that relaxation, 0.37 eV is the correction for the cell's size, mostly for the ions' polarisation beyond it. The motion and its forces are only those within the cell. By the forces that set off that motion, the phonons' mean energy is 54 meV, and so the Huang–Rhys factor is 34. That makes the band 0.74 eV wide at half its height in the cold, and 0.84 eV at 300 K. The two states' parabolas cross 1.2 eV up, which is the classical barrier to capture without light. Any error in HSE06's gap passes into these energies. This capture is at the level (0/−1), 4.84 eV above the valence-band top and 1.58 eV below the conduction-band bottom. That isn't among the levels above, since the state at a charge of 0 misses being stable by 0.17 eV where it comes nearest. In that state, with one unpaired electron and 59% of the atoms' spin on one In, it has 6 O at 2.32 to 2.36 Å, where Cd had 6 O at 2.24 to 2.31 Å. Stiff modes rule the phonons' mean energy, and far softer ones the atoms' motion, so that Huang–Rhys factor can't be trusted. The hole is taken from its band's edge, though by this method it first traps itself in this crystal, by 0.93 eV, which would lower the zero-phonon line by as much. In our tests in GaN, this method's emission peaks were 0.15 to 0.9 eV too low.", "O₂ is taken as no richer than at 1000 K and 1 bar, and all else is at 0 K. With the Fermi level less than 3.41 eV above the valence-band top its energy is below zero, so it would form until it had pushed the Fermi level back.", "Only the nearest neighbours are listed, so longer bonds may be left out. HSE06 often makes so wide a gap too narrow, by a few tenths of an eV or, in the widest, by over 2 eV, so levels may lie further from one edge or both than is given, and one just inside the true gap may be missed. The edges' error also passes into the formation energies of charged states, and of those with a shallow or localised carrier."], "on_the_method": {"known_error": "Twenty donors' levels were 0.15 eV from measured ones on average, but the seven deeper than 0.1 eV were 0.4 off and the worst 1.4; formation energies were 0.5 eV off for Schottky and Frenkel pairs, nearly all in halides, and a like calculation of neutral oxygen vacancies was 0.8 eV off."}}, "run_times": {"this_property": ["Our DFT code, r²SCAN single point (56 atoms, 12 k-points): 29 s on 4 vCPUs (AMD EPYC).", "Our DFT code, HSE06 single point with band energies (56 atoms, 8 k-points, bands at 1 k-point): 3.2 min on 32 vCPUs (AMD EPYC).", "Our DFT code, r²SCAN single point with band energies (56 atoms, 24 k-points, bands at 4 k-points): 18 s on 16 vCPUs (AMD EPYC).", "Our DFT code, r²SCAN DFPT Γ-point phonons, permittivity and Born charges with their ground state (56 atoms, 12 k-points, further k-points of its own for the field's response): 4.2 min on 16 vCPUs (AMD EPYC).", "pydefect, finite-size charge corrections, 11 runs: 2 to 3 s each on 4 vCPUs (AMD EPYC), summing to 27 s.", "Its runs, timed or not, include those on the perfect crystal, and any on an element, but not those behind its hull of competing phases."]}}